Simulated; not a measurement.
{"material": "amorphous SiO₂/largely crystalline HfO₂ with an oxide layer of Te, at 10.9×10¹⁴ cations/cm²", "family": "thinner and thicker dipole layers between amorphous silica and largely crystalline hafnia", "design": {"dopant": "Te", "codopant": null, "share": 50, "cations": 12}, "added_cations_1e14_per_cm2": {"Te": 10.88}, "method": "Learned potentials made this structure. NEP89 quenched the two films, and PET-MAD relaxed them, and then, with every mass set to 25 u, melted the middle of the stack at 5000 K, held it at 3200 K for 4.5 ps, cooled it to 1400 K in 9 ps and then to 100 K, and relaxed it. r²SCAN at 500 eV (PAW, Γ point, dipole correction) then relaxed it for up to 12 steps, towards 0.12 eV/Å. Atoms tagged 0 stayed where the potentials put them, and those tagged 2 moved as one body. The undoped stacks' and crystalline oxides' values were calculated beforehand in the DFT code, with the same PAW files. A threshold shift is the vacuum step of a blank, which is the same stack with a layer of HfO₂, less this stack's. The blank's layer has as many cations as this one. What HSE06 adds to the blank is taken from a blank with eight. No cell was tested for whether bonds still join the silica to the hafnia.", "check_against_measurements": "At this dose the method failed its check. With La, Al and Y, mean shifts from the blank were 0.37 V off, where predicting no shift gives 0.29, though the three came out in the measured order. From the stack with no layer, which wasn't the check's zero, they were 0.20 V off. The measured values were interpolated or scaled from other doses, and the other elements and quantities are unchecked at this one. No measured shift was compared for Te.", "limits": "There is no silicon channel, gate metal or fixed charge, and the layer was put at the interface by hand. The potentials have no explicit long-range electrostatics. PET-MAD's energies favour large dipoles more than r²SCAN's do, so it probably exaggerates differences between layers. The slab's free faces can set its gap. The melt's height is fixed by an assumed volume for each oxide, which the added thickness mostly repeats.", "note": "This is one small glass. Its step scatters from glass to glass by 0.6 to 1.2 V, depending on the layer, so only the mean of many is a prediction. A state's shares are as the DFT code divides it among the atoms, and another division would give other shares.", "zero_of_the_shifts": "The blank only adds HfO₂ to HfO₂, which should shift nothing, yet its vacuum step lies 0.41 ± 0.05 V from that of the stack with no layer, for an unknown cause. So the zero of these shifts is unsure by about that much, and those from the blank were mostly more negative than the measured ones.", "threshold_shift_of_all_cells_V": {"mean": -0.941, "standard_error": 0.08, "cells": 128, "mean_from_the_stack_with_no_layer": -0.531}, "r2SCAN": {"vacuum_step_hafnia_less_silica_eV": -0.497, "slab_gap_eV": 3.361, "highest_filled_state_shares": {"Si": 0.0, "O": 0.76, "Hf": 0.02, "Te": 0.21}, "lowest_empty_state_shares": {"Si": 0.05, "O": 0.46, "Hf": 0.0, "Te": 0.49}, "threshold_shift_V": -1.018, "largest_force_left_eV_per_angstrom": 0.05, "dopants": {"Te": {"effective_coordination_number": 3.43, "oxygen_bond_angstrom": 1.947, "share_of_its_oxygens_on_Si": 0.36, "share_of_its_oxygens_on_Hf": 0.39}}, "Si_O_Si_bridges": 41, "oxygens_on_one_Si": 14, "O_O_bonds": 0}, "structure_from_the_learned_potentials": {"cell_angstrom": [10.5, 10.5, 32.0], "elements": "Si Si O O O Si O Si Si O O Si O O Si O O O O O O Si O O Si Si Si Si O O O Si O O O O Si O Si O O O O O Si O O O Si O O Si O Si O O Si O O O Si O Si O O O O O Si O Si O Hf O Hf O O O O O O O O O Hf Hf Hf Hf O O O O O O O Hf Hf Hf O O O O O Hf Hf O O O O Hf O Hf O O O Hf O Hf Hf O Hf O O Hf O O O O Hf Hf Hf O Hf O O O O O Hf O Hf O O O Te Te O O O Te Te O O O Te Te O O Te O O O O O O O O O Te O Te Te Te O O O O Te O O", "tags": "110100111011100001001011010000100110001000000011011111000101111100111011111111111121212121222112112221222221222212122122121212212121112121111222111111111111111111111111111111111111", "positions_angstrom": [[9.632, 5.898, 11.916], [6.675, 8.173, 9.4], [6.332, 1.3, 5.351], [0.911, 3.891, 14.027], [5.314, 8.679, 8.558], [4.929, 1.329, 6.204], [5.937, 6.396, 12.581], [7.674, 4.246, 10.666], [9.479, 9.562, 16.691], [9.841, 3.925, 7.078], [4.129, 4.486, 12.546], [0.287, 8.855, 12.122], [8.746, 0.901, 13.106], [1.359, 10.039, 5.597], [8.41, 9.022, 7.545], [3.289, 8.158, 5.778], [5.456, 6.79, 6.574], [8.204, 5.707, 11.181], [3.045, 9.826, 7.79], [9.927, 9.384, 7.116], [4.237, 6.22, 10.457], [8.284, 3.799, 7.54], [1.596, 2.877, 11.579], [10.299, 7.358, 11.716], [10.483, 0.13, 6.243], [1.3, 7.564, 15.959], [7.74, 1.018, 6.125], [6.879, 6.454, 7.269], [4.402, 2.863, 6.285], [0.426, 1.409, 7.113], [1.021, 6.44, 14.826], [3.821, 6.833, 6.557], [3.861, 0.31, 5.514], [2.115, 8.809, 15.298], [6.062, 4.368, 10.85], [8.003, 7.577, 6.94], [0.567, 2.962, 7.504], [3.082, 6.84, 8.035], [1.05, 3.875, 10.394], [7.867, 2.301, 7.112], [8.279, 9.181, 9.137], [9.19, 0.723, 5.372], [6.716, 6.516, 8.888], [3.444, 5.372, 5.93], [4.472, 10.071, 8.564], [1.948, 3.514, 6.93], [10.272, 9.257, 13.623], [4.484, 10.47, 10.129], [2.856, 9.693, 6.16], [3.971, 4.687, 17.375], [8.169, 2.982, 11.565], [3.321, 5.72, 9.211], [6.289, 8.602, 10.904], [10.015, 0.311, 13.987], [8.104, 3.951, 9.131], [0.556, 2.949, 9.122], [3.469, 4.04, 6.88], [9.484, 5.557, 13.49], [7.447, 10.14, 6.907], [5.783, 8.831, 19.288], [5.077, 5.426, 11.609], [9.701, 10.176, 18.158], [0.063, 5.147, 14.644], [10.443, 4.725, 11.166], [3.98, 4.497, 8.385], [5.157, 0.792, 7.738], [2.001, 5.06, 9.848], [3.038, 2.303, 13.719], [1.534, 2.657, 13.209], [7.414, 4.981, 6.844], [5.593, 10.057, 11.273], [10.164, 9.991, 11.165], [7.444, 6.212, 22.488], [6.949, 8.678, 13.833], [7.428, 1.104, 22.548], [0.555, 7.804, 21.161], [9.286, 4.644, 18.988], [9.322, 5.317, 22.612], [5.679, 5.197, 22.746], [2.159, 10.487, 22.77], [5.792, 7.716, 22.981], [8.996, 7.847, 22.864], [2.226, 9.5, 26.641], [3.9, 4.903, 20.943], [2.223, 2.816, 25.115], [2.299, 3.711, 21.197], [5.723, 8.065, 25.121], [0.348, 1.139, 18.894], [3.974, 6.661, 24.635], [0.778, 10.492, 20.622], [9.225, 9.496, 26.645], [7.473, 9.183, 24.828], [2.223, 1.44, 26.588], [9.382, 10.426, 22.574], [4.014, 10.168, 21.096], [3.976, 0.15, 26.212], [2.269, 9.02, 21.275], [9.399, 3.953, 21.012], [2.224, 6.69, 26.59], [0.474, 9.183, 24.825], [0.477, 6.662, 24.634], [7.436, 10.003, 21.182], [0.474, 3.933, 24.822], [5.724, 2.816, 25.115], [7.475, 0.149, 26.214], [2.221, 4.248, 26.642], [7.472, 6.663, 24.634], [2.551, 3.102, 19.128], [3.973, 1.412, 24.631], [7.474, 5.4, 26.214], [0.476, 1.411, 24.629], [9.224, 2.816, 25.115], [7.416, 7.42, 20.8], [5.725, 4.244, 26.644], [5.8, 2.564, 23.011], [3.973, 5.4, 26.216], [7.475, 1.412, 24.63], [5.61, 8.977, 21.388], [0.475, 5.399, 26.213], [9.224, 6.686, 26.588], [0.511, 1.179, 22.393], [3.974, 3.934, 24.827], [0.15, 2.66, 17.527], [9.224, 8.066, 25.119], [2.264, 7.753, 23.019], [3.977, 9.186, 24.824], [9.224, 1.436, 26.584], [7.481, 4.618, 21.108], [2.225, 8.066, 25.118], [3.972, 1.055, 22.577], [0.475, 0.15, 26.211], [0.748, 1.28, 13.589], [3.96, 6.314, 22.548], [2.09, 2.54, 22.898], [5.723, 9.494, 26.649], [5.72, 10.489, 22.886], [9.225, 4.246, 26.642], [2.271, 5.181, 22.806], [5.625, 3.738, 21.26], [3.946, 7.667, 21.111], [0.626, 6.331, 22.523], [5.725, 1.434, 26.582], [7.475, 3.934, 24.825], [5.721, 6.685, 26.59], [3.326, 9.842, 17.836], [5.776, 7.339, 14.257], [1.873, 0.588, 17.728], [3.998, 7.835, 13.622], [10.398, 8.241, 16.486], [3.623, 6.256, 18.388], [4.738, 2.616, 12.836], [0.657, 4.975, 20.928], [5.59, 5.855, 19.431], [4.964, 7.229, 17.391], [3.101, 9.522, 13.732], [9.149, 8.936, 21.256], [5.124, 9.652, 15.671], [9.183, 2.508, 22.735], [9.052, 3.63, 17.432], [7.869, 9.223, 16.483], [6.715, 1.275, 16.903], [9.73, 0.277, 15.574], [1.943, 8.893, 12.268], [6.825, 0.637, 11.219], [5.729, 2.697, 14.333], [0.399, 2.441, 20.692], [6.884, 2.052, 20.852], [4.813, 10.216, 12.65], [8.707, 1.071, 11.186], [9.856, 4.851, 16.052], [6.607, 7.247, 18.696], [6.752, 10.496, 15.411], [6.794, 1.245, 18.953], [3.994, 2.42, 21.17], [4.329, 0.774, 18.636], [8.576, 2.053, 18.95], [2.211, 6.898, 17.11], [3.878, 2.742, 17.862], [5.646, 2.943, 18.856], [2.54, 8.862, 19.21]]}, "structure_after_r2SCAN": {"cell_angstrom": [10.5, 10.5, 32.0], "elements": "Si Si O O O Si O Si Si O O Si O O Si O O O O O O Si O O Si Si Si Si O O O Si O O O O Si O Si O O O O O Si O O O Si O O Si O Si O O Si O O O Si O Si O O O O O Si O Si O Hf O Hf O O O O O O O O O Hf Hf Hf Hf O O O O O O O Hf Hf Hf O O O O O Hf Hf O O O O Hf O Hf O O O Hf O Hf Hf O Hf O O Hf O O O O Hf Hf Hf O Hf O O O O O Hf O Hf O O O Te Te O O O Te Te O O O Te Te O O Te O O O O O O O O O Te O Te Te Te O O O O Te O O", "tags": "110100111011100001001011010000100110001000000011011111000101111100111011111111111121212121222112112221222221222212122122121212212121112121111222111111111111111111111111111111111111", "positions_angstrom": [[9.528, 5.921, 11.842], [6.668, 8.168, 9.405], [6.332, 1.3, 5.351], [0.735, 3.853, 14.017], [5.314, 8.679, 8.558], [4.929, 1.329, 6.204], [5.848, 6.325, 12.603], [7.609, 4.249, 10.642], [9.19, 9.524, 16.548], [9.841, 3.925, 7.078], [4.028, 4.428, 12.473], [0.178, 8.877, 12.048], [8.643, 0.918, 13.019], [1.359, 10.039, 5.597], [8.41, 9.022, 7.545], [3.289, 8.158, 5.778], [5.456, 6.79, 6.574], [8.104, 5.731, 11.106], [3.045, 9.826, 7.79], [9.927, 9.384, 7.116], [4.215, 6.225, 10.449], [8.284, 3.799, 7.54], [1.477, 2.886, 11.587], [10.175, 7.384, 11.642], [10.483, 0.13, 6.243], [1.042, 7.551, 15.807], [7.74, 1.018, 6.125], [6.879, 6.454, 7.269], [4.402, 2.863, 6.285], [0.426, 1.409, 7.113], [0.806, 6.434, 14.664], [3.821, 6.833, 6.557], [3.861, 0.31, 5.514], [1.901, 8.782, 15.165], [5.995, 4.334, 10.816], [8.003, 7.577, 6.94], [0.567, 2.962, 7.504], [3.082, 6.84, 8.035], [0.999, 3.895, 10.388], [7.867, 2.301, 7.112], [8.279, 9.181, 9.137], [9.19, 0.723, 5.372], [6.716, 6.516, 8.888], [3.444, 5.372, 5.93], [4.472, 10.071, 8.564], [1.948, 3.514, 6.93], [10.127, 9.256, 13.538], [4.439, 10.456, 10.121], [2.856, 9.693, 6.16], [3.64, 4.617, 17.155], [8.124, 3.003, 11.547], [3.306, 5.717, 9.209], [6.261, 8.588, 10.903], [9.873, 0.302, 13.918], [8.104, 3.951, 9.131], [0.556, 2.949, 9.122], [3.469, 4.04, 6.88], [9.31, 5.507, 13.386], [7.447, 10.14, 6.907], [5.372, 8.782, 19.098], [5.012, 5.382, 11.596], [9.366, 10.11, 18.03], [-0.133, 5.124, 14.562], [10.369, 4.778, 11.077], [3.98, 4.497, 8.385], [5.157, 0.792, 7.738], [1.995, 5.044, 9.847], [2.916, 2.319, 13.707], [1.4, 2.639, 13.212], [7.414, 4.981, 6.844], [5.548, 10.036, 11.266], [10.082, 10.036, 11.096], [7.041, 6.118, 22.288], [6.786, 8.641, 13.713], [7.026, 1.0, 22.362], [0.147, 7.747, 20.998], [8.945, 4.606, 18.796], [8.923, 5.219, 22.414], [5.291, 5.092, 22.553], [1.762, 10.393, 22.588], [5.393, 7.612, 22.788], [8.572, 7.748, 22.635], [1.822, 9.386, 26.444], [3.518, 4.829, 20.755], [1.819, 2.702, 24.919], [1.914, 3.644, 21.008], [5.319, 7.95, 24.924], [-0.004, 1.088, 18.731], [3.57, 6.547, 24.438], [0.367, 10.408, 20.45], [8.821, 9.382, 26.449], [7.069, 9.069, 24.632], [1.819, 1.325, 26.391], [9.023, 10.301, 22.394], [3.619, 10.093, 20.912], [3.572, 0.036, 26.016], [1.886, 8.939, 21.102], [9.009, 3.87, 20.815], [1.82, 6.576, 26.394], [0.07, 9.069, 24.628], [0.073, 6.548, 24.437], [7.058, 9.907, 21.015], [0.07, 3.819, 24.626], [5.32, 2.702, 24.919], [7.071, 0.035, 26.017], [1.817, 4.134, 26.445], [7.068, 6.549, 24.438], [2.218, 3.088, 18.915], [3.569, 1.298, 24.435], [7.07, 5.285, 26.017], [0.072, 1.297, 24.433], [8.82, 2.701, 24.918], [6.91, 7.316, 20.586], [5.321, 4.13, 26.448], [5.407, 2.454, 22.808], [3.569, 5.286, 26.019], [7.071, 1.297, 24.434], [5.22, 8.894, 21.208], [0.071, 5.285, 26.016], [8.82, 6.572, 26.391], [0.128, 1.101, 22.212], [3.57, 3.82, 24.63], [-0.19, 2.602, 17.355], [8.82, 7.951, 24.923], [1.873, 7.648, 22.82], [3.573, 9.072, 24.627], [8.82, 1.321, 26.387], [7.092, 4.532, 20.897], [1.821, 7.952, 24.921], [3.58, 0.973, 22.382], [0.071, 0.036, 26.015], [0.637, 1.25, 13.573], [3.57, 6.222, 22.355], [1.698, 2.448, 22.704], [5.319, 9.38, 26.453], [5.32, 10.386, 22.702], [8.821, 4.132, 26.446], [1.877, 5.083, 22.616], [5.237, 3.657, 21.062], [3.557, 7.585, 20.92], [0.231, 6.232, 22.329], [5.321, 1.32, 26.386], [7.071, 3.82, 24.629], [5.317, 6.571, 26.394], [3.009, 9.798, 17.72], [5.617, 7.346, 14.216], [1.553, 0.535, 17.61], [3.862, 7.812, 13.508], [10.133, 8.224, 16.316], [3.288, 6.158, 18.217], [4.54, 2.533, 12.688], [0.266, 4.904, 20.737], [5.207, 5.762, 19.208], [4.595, 7.172, 17.235], [2.97, 9.489, 13.685], [8.802, 8.869, 21.06], [4.896, 9.612, 15.482], [8.787, 2.397, 22.519], [8.752, 3.612, 17.239], [7.585, 9.221, 16.314], [6.401, 1.268, 16.71], [9.494, 0.262, 15.48], [1.828, 8.901, 12.199], [6.761, 0.635, 11.152], [5.625, 2.544, 14.11], [0.043, 2.373, 20.5], [6.481, 1.949, 20.656], [4.747, 10.222, 12.626], [8.618, 1.101, 11.122], [9.649, 4.868, 15.972], [6.223, 7.195, 18.553], [6.509, 10.507, 15.236], [6.448, 1.201, 18.762], [3.597, 2.346, 20.98], [3.992, 0.742, 18.494], [8.213, 2.032, 18.792], [1.893, 6.86, 16.974], [3.539, 2.694, 17.669], [5.306, 2.894, 18.65], [2.174, 8.81, 19.037]]}, "run_times": ["melt and quench of 2 cells with the learned potential PET-MAD, 64 runs (180 atoms): 2,871 to 10,060 s each on 4 vCPUs (AMD EPYC, Intel Xeon).", "r²SCAN relaxation, 128 runs (180 atoms): 181 to 1,734 s each on 16 vCPUs (AMD EPYC, Intel Xeon).", "HSE06 single point, 4 runs (180 atoms): 1,315 to 2,470 s each on 16 vCPUs (Intel Xeon)."]}